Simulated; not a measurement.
{"formula": "La4NiSb", "space_group": "P2_1/m", "property": "Bader charges", "method": {"name": "r²SCAN, with Bader's analysis of the density", "program": "our DFT code", "known_error": "In our tests on over 100 crystals, our DFT code's and VASP's mean charges of an element differed by 0.01 e in the median, and by about 0.3 e at most, in perchlorates, where our DFT code's match a calculation with all the electrons."}, "notes": ["Sites are numbered by element in the order of the structure's list, and are given only where an element's atoms differ by 0.05 e or more.", "A Bader charge is not an oxidation state: in a salt it's usually smaller, and in an alloy it also counts how the atoms share the space.", "Our own script averages the atoms' charges, and gives any maximum of the density on a bond between two like atoms of a non-metal or metalloid to those atoms.", "Electrons between the atoms, as in an electride, count as an atom's unless the density has a maximum there.", "The values leave out spin–orbit coupling."], "caution": "The crystal's structure or ground state is in some doubt; see the notes after the results.", "values": {"mean_charges_e": {"La": 0.9, "Ni": -1.81, "Sb": -1.8}, "charges_of_unlike_sites_e": {"La1": 0.78, "La2": 1.17, "La3": 0.83}, "mean_basin_volumes_Å3": {"La": 30.2, "Ni": 27.5, "Sb": 44.7}}, "structure": {"cell": {"a": 6.594, "b": 7.091, "c": 8.266, "beta": 93.88}, "sites": [["La", "2e", 0.0669, 0.25, 0.0766], ["La", "2e", 0.8518, 0.25, 0.6173], ["La", "4f", 0.4021, 0.5013, 0.7884], ["Ni", "2e", 0.6627, 0.25, 0.9367], ["Sb", "2e", 0.2957, 0.25, 0.4475]], "relaxed_in": "r²SCAN", "starting_structure": "a calculated one from the Alexandria database"}, "ground_state": {"method": "r²SCAN", "program": "our DFT code", "energy_above_hull_meV_per_atom": 70, "magnetic_order": "antiferromagnetic"}, "notes_on_the_results": {"notes": ["The remaining notes are on the crystal's structure and ground state.", "DFT often gives a metal weak moments that the real one lacks, so this one's may not be real."]}, "run_times": {"this_property": ["Our DFT code, r²SCAN single point with Bader charges, 2 runs (12 atoms, 252 k-points, spin-polarised): 9.3 to 15 min each on 16 vCPUs (AMD EPYC)."]}}